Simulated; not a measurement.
{"formula": "FeSeO4", "space_group": "Cmcm", "property": "dielectric response", "method": {"name": "r²SCAN+U (U = 2.5 eV on Fe) finite displacements for the vibrations and the Born charges, by forces and Berry phases, and HSE06 perturbation theory for the electronic permittivity, at 0 K, in its magnetic order", "program": "dft", "known_error": "In our tests of this method on magnetic insulators in which HSE06 gave a value, most of them with a U, the electronic permittivity was typically 5% from the measured one (12 crystals, whose mean errors reached 10%), and the static one typically 7% (15, many measured at room temperature, whose mean errors reached 21%)."}, "notes": ["Perturbation theory here doesn't take r²SCAN with spin, so the electronic permittivity is HSE06's, on the same structure.", "The indices and the reflectance, at normal incidence, hold well below the gap and above the vibrations, and the polarisability is by Clausius and Mossotti's relation. A single permittivity is a mean over directions, and the single index and the reflectance follow from the mean electronic permittivity. The principal indices are listed lowest first, and the birefringence is their spread.", "Tensors have x along a and y in the plane of a and b, and a Born tensor is that of the atom at its site's listed position, with a row for each direction of the field. An element's sites are numbered in the structure's order.", "The listed frequencies are harmonic, at Γ and transverse, with each degenerate set given once. Stability away from Γ wasn't calculated.", "The remaining notes are on the crystal's structure and ground state.", "In our tests on oxides, the gap in r²SCAN with a U missed measured ones by 0.5 eV on average, and was about as often too wide as too narrow.", "r²SCAN+U can choose the wrong magnetic order, or give one to a crystal that really has none."], "values": {"static_permittivity": 7.49, "electronic_permittivity": 3.27, "ionic_permittivity": 4.22, "refractive_index": 1.81, "principal_refractive_indices": [1.788, 1.799, 1.834], "birefringence": 0.046, "reflectance_below_the_gap": 0.083, "electronic_polarisability_Å3_per_formula_unit": 7.78, "static_permittivity_tensor": [[9.93, 0, 0], [0, 6.38, 0], [0, 0, 6.16]], "electronic_permittivity_tensor": [[3.36, 0, 0], [0, 3.24, 0], [0, 0, 3.2]], "born_charges_e": [{"site": "Fe", "mean": 2.5, "tensor": [[2.34, 0, 0], [0, 2.8, -0.42], [0, 0.6, 2.38]]}, {"site": "Se", "mean": 3.63, "tensor": [[3.9, 0, 0], [0, 3.62, 0], [0, 0, 3.35]]}, {"site": "O1", "mean": -1.47, "tensor": [[-0.98, 0, 0], [0, -1.9, -0.58], [0, -0.74, -1.53]]}, {"site": "O2", "mean": -1.59, "tensor": [[-2.14, -0.62, 0], [-0.64, -1.31, 0], [0, 0, -1.33]]}], "infrared_active_frequencies_cm-1": [137, 143, 170, 200, 229, 272, 335, 368, 369, 405, 482, 772, 780, 877, 887], "permittivity_that_each_adds": [0.69, 0.19, 0.23, 1.13, 0.3, 0.15, 0.25, 0.12, 0.03, 0.36, 0.19, 0.25, 0.07, 0.13, 0.12], "other_optical_frequencies_cm-1": [110, 136, 146, 171, 182, 182, 262, 313, 339, 383, 391, 392, 393, 492, 766, 771, 867, 922], "highest_polar_longitudinal_frequency_cm-1": 943}, "structure": {"cell": {"a": 5.547, "b": 8.262, "c": 6.613}, "sites": [["Fe", "4a", 0, 0, 0], ["Se", "4c", 0, 0.3512, 0.25], ["O", "8f", 0, 0.2448, 0.0421], ["O", "8g", 0.2455, 0.468, 0.25]], "relaxed_in": "r²SCAN+U (U = 2.5 eV on Fe)", "starting_structure": "a calculated one from the Materials Project"}, "ground_state": {"method": "r²SCAN+U", "program": "dft", "energy_above_hull_meV_per_atom": 76, "magnetic_order": "antiferromagnetic"}, "notes_on_the_results": {"notes": ["Of the 4.22 that the ions add to the mean permittivity, 1.13 comes from the vibration at 200 cm⁻¹ (kinetic energy 52% O and 45% Fe), 0.69 from that at 137 cm⁻¹ (79% O and 20% Fe) and 0.36 from that at 405 cm⁻¹ (88% O). The polar vibrations' mean frequency, weighted by what each adds and taken over inverse squares, is 208 cm⁻¹.", "The lowest optical vibration's kinetic energy is 56% Se and 44% O, and the highest one's 78% O and 22% Se.", "The structure's symmetry forbids piezoelectricity.", "For comparison, the crystal was relaxed again and calculated wholly in PBEsol, with a U of 3.5 eV on Fe. Its volume there is 0.7% smaller. Its gap on the k-mesh is then 1.62 eV. That gives a mean electronic permittivity of 3.92 and a static one of 8.57, with the lowest vibration at 109 cm⁻¹. That relaxation, and any run in PBEsol with phonons or Berry phases, count in this record's times, but not in its values."]}, "run_times": {"this_property": ["r²SCAN+U finite-difference Γ-point phonons with their ground state (12 atoms, 100 k-points, spin-polarised): 4.7 min on 16 vCPUs (Intel Xeon).", "r²SCAN+U single point with Berry-phase polarisation, 14 runs (12 atoms, 180 k-points, spin-polarised): 6 to 40 s each on 16 vCPUs, summing to 4.1 min.", "HSE06 single point (12 atoms, 32 k-points, spin-polarised): 68 s on 16 vCPUs (AMD EPYC).", "HSE06 DFPT permittivity and Born charges with their ground state (12 atoms, 32 k-points, further k-points of its own for the field's response, spin-polarised): 2.8 min on 16 vCPUs (AMD EPYC).", "PBEsol+U single point, 5 runs (12 atoms, spin-polarised): from 4 s (45 k-points, light settings) to 11 s (240 k-points) on 4 vCPUs (AMD EPYC), summing to 32 s.", "PBEsol+U search for the lowest filling of the orbitals, 2 runs (12 atoms, 3×3×3 k-mesh, spin-polarised, light settings): 4 to 8 s each on 4 vCPUs (AMD EPYC).", "PBEsol+U relaxation (12 atoms, 60 k-points, spin-polarised, 6 steps): 9 s on 4 vCPUs (AMD EPYC).", "PBEsol+U single point with band energies (12 atoms, 240 k-points, bands at 130 k-points, spin-polarised): 8 s on 16 vCPUs (AMD EPYC).", "PBEsol+U single point with band energies (12 atoms, 240 k-points, bands at 14 k-points, spin-polarised): 13 s on 4 vCPUs (AMD EPYC).", "PBEsol+U DFPT Γ-point phonons, permittivity and Born charges with their ground state (12 atoms, 100 k-points, further k-points of its own for the field's response, spin-polarised): 2.5 min on 16 vCPUs (Intel Xeon).", "Together these used 4.2 vCPU-hours."]}}